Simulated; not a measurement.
{"formula": "TaVO5", "space_group": "P4/n", "property": "effective masses", "method": {"name": "r²SCAN without spin–orbit coupling or phonons, as the bare bands' conductivity masses, averaged over each edge's carriers at 300 K", "program": "The DFT code and BoltzTraP2 26.3.1", "known_error": "In our tests against HSE06 with spin–orbit coupling, r²SCAN's mean masses were 8% off for the electrons of 12 semiconductors and 13% off for the holes of nine, which were mostly too light."}, "notes": ["A carrier's mass is the harmonic mean over directions.", "The distance to the next band is the least at one k-point, among the states within 0.1 eV of the edge.", "The remaining notes are on the crystal's structure and ground state.", "In our tests on thirteen oxides of pentavalent V, the gap in r²SCAN was from 13% narrower than the measured one to 30% wider, and more often wider."], "values": {"electron_mass_mₑ": 1.0, "electron_masses_by_direction_mₑ": {"in the ab plane": 0.72, "along c": 13}, "electron_density_of_states_mass_mₑ": 1.8, "effective_density_of_conduction_states_at_300_K_per_cm3": 6e+19, "conduction_bottom_at": "Γ", "distance_to_the_next_conduction_band_eV": 1.01, "hole_mass_mₑ": 1.9, "hole_masses_by_direction_mₑ": {"in the ab plane": 1.9, "along c": 1.9}, "hole_density_of_states_mass_mₑ": 8.6, "effective_density_of_valence_states_at_300_K_per_cm3": 6.3e+20, "valence_top_at": "R", "distance_to_the_next_valence_band_eV": 0.0}, "structure": {"origin_choice": 2, "cell": {"a": 6.749, "c": 3.989}, "sites": [["Ta", "2c", 0.25, 0.25, 0.2886], ["V", "2a", 0.25, 0.75, 0], ["O", "2c", 0.25, 0.25, 0.7442], ["O", "8g", 0.0417, 0.719, 0.7636]], "relaxed_in": "r²SCAN", "starting_structure": "a calculated one from the Open Quantum Materials Database"}, "ground_state": {"method": "r²SCAN", "program": "dft", "energy_above_hull_meV_per_atom": 26, "magnetic_order": "none"}, "notes_on_the_results": {"notes": ["Two bands meet at the valence top.", "The remaining notes are on the crystal's structure and ground state.", "The crystal lies 26 meV per atom above another structure of this formula, a measured one (COD 1001386) in space group Pnma."]}, "run_times": {"this_property": ["r²SCAN single point with band energies, 3 runs (14 atoms, 48 k-points): from 5 s (bands at 1 k-point) to 11 s (bands at 54 k-points) on 4 vCPUs (AMD EPYC), summing to 27 s.", "r²SCAN single point with band energies, 4 runs (14 atoms, 48 k-points): from 9 s (bands at 320 k-points) to 11 s (bands at 257 k-points) on 16 vCPUs (AMD EPYC), summing to 41 s.", "BoltzTraP2, band interpolation and Boltzmann transport (14 atoms, 7 bands, 610 irreducible k-points): 21 s on 4 vCPUs (Intel Xeon).", "Together these used 14 vCPU-minutes."]}}